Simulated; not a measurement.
{"material": "amorphous Al₀.₆Dy₀.₄O₁.₅ on 4H-SiC", "family": "amorphous insulators on GaN and silicon carbide", "design": {"channel": "4H-SiC", "host": "Al", "guest": "Dy", "share": 0.4, "nitrogen": 0}, "what": "band alignment of amorphous Al₀.₆Dy₀.₄O₁.₅ on 4H-SiC(0001)", "method": "The line-up is the mean of 10 stacks in r²SCAN, and the insulator's edges are the median of 6 vibrating cells in dielectric-dependent PBE0. All were quenched with the learned potential PET-MAD. The channel's edges are HSE06's, with spin–orbit coupling. The code is our DFT code, but for the channel's lattice and spin–orbit shift and the permittivity, which are VASP's. The interfaces are abrupt, with no interlayer. A stack has a gap if r²SCAN gives it over 0.3 eV at its one k-point. The others are averaged in, and the barriers are unsound if they are the majority. The optical permittivity is from r²SCAN in VASP.", "check_against_measurements": {"summary": "Barriers for holes were compared with 18 photoemission values from three groups, mostly of simple oxides on GaN. A change of insulator within one group's values was 0.63 eV off, against 1.03 eV for predicting no change, but among the metal oxides alone it was hardly better than predicting no change. Barriers for electrons failed the same check (1.6 eV off, no better than no change), and oxynitrides, the interface's own dipole and the other properties are unchecked.", "properties": {"barrier for holes": {"bar": "missed, with an error in a change of 0.63 eV, where 0.5 was allowed and predicting no change gives 1.03", "least_change_taken_as_resolved": "0.65 eV"}}, "failed": {"barrier for electrons": "an error in a change of 1.63 eV, against a bar of 0.50 and 1.60 for predicting no change"}}, "known_limit": "Against 12 measured cases on GaN and SiC, ten of this method's conduction edges were within about 0.8 eV, as often high as low. MgO's was about 3 eV too low, and that of an oxide of Al and Ti 1.5 eV too high. So a change in the barrier for electrons between insulators was no better than predicting none. Where our DFT code holds a lanthanide's 4f shell in the core, it uses pslibrary's PAW files with an added f projector. That projector was set by agreement with VASP, so a repeat in VASP isn't wholly independent.", "caveats": ["The learned potential treated Dy as Y. DFT has Dy with its 4f shell in the core, so the edges leave out any 4f levels.", "By our own rule, a cell is partly crystallised if its cations' strongest Bragg peak is over half a perfect crystal's. Glassy ones have 0.15 to 0.4 of it, and some lie between.", "The hybrid's gaps of these glasses can miss those of real films by about 2 eV either way. Silica's is 9.9 eV against a measured 8.9 (Afanas'ev and Stesmans, 2000), and MgO's barriers on GaN are 2.3 eV for holes and 0.1 for electrons, against a measured 1.2 and 2.8 (Supardan and colleagues, 2019)."], "against_photoemission": "This very pair wasn't compared. In the check's Al₂O₃ on 4H-SiC, the insulator's conduction edge over the channel's valence edge is 0.82 eV below one group's measured value, and the barrier for holes is 0.71 eV above one group's measured value. This design may miss by another amount.", "percent_of_stacks_with_a_gap": 100.0, "channel_gap_ev": 3.137, "values": {"electron_barrier_ev": 0.821, "hole_barrier_ev": 2.567, "insulator_gap_ev": 6.526, "density_g_cm3": 5.436, "optical_permittivity": 3.145}, "standard_errors_of_sampling": {"electron_barrier_ev": 0.106, "hole_barrier_ev": 0.107, "insulator_gap_ev": 0.073, "density_g_cm3": 0.053, "optical_permittivity": 0.032}, "partly_crystallised_but_counted_with_the_rest": {"stacks": "0 of 10", "cells_of_the_glass": "0 of 6"}, "definitions": "The barrier for holes is the channel's valence edge less the insulator's, and that for electrons is the insulator's conduction edge less the channel's. By our own rule, the glass's valence edge passes over one filled level for every 20 anions, which in oxides usually puts it 0.2 to 0.7 eV under the highest, and with nitrogen can put it further. Its conduction edge passes over up to as many empty levels that are spread over fewer than ten atoms.", "run_times": ["r²SCAN and HSE06 on the channel's crystal in our DFT code (8 atoms): 8 s on 16 vCPUs (Intel Xeon).", "melt, quench and vibrations of the glass with PET-MAD, 6 runs (110 atoms): 1,160 to 1,350 s each on 4 vCPUs (Intel Xeon).", "r²SCAN relaxation of the glass in our DFT code, 6 runs (110 atoms): 170 to 516 s each on 16 vCPUs (Intel Xeon).", "levels of the glass in our DFT code, once with HSE06 and twice with dielectric-dependent PBE0, 6 runs (110 atoms): 285 to 752 s each on 16 vCPUs (Intel Xeon).", "melt and quench of the insulator on the channel with PET-MAD, 10 runs (280 atoms): 725 to 2,323 s each on 16 vCPUs (AMD EPYC, Intel Xeon).", "r²SCAN relaxation of the stack in our DFT code, 10 runs (376 atoms): 175 to 543 s each on 16 vCPUs (Intel Xeon)."]}